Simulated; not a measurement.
{"formula": "AlI3Cl4", "space_group": "Pmn2_1", "property": "Bader charges", "method": {"name": "r²SCAN+rVV10, with Bader's analysis of the density", "program": "our DFT code", "known_error": "In our tests on over 100 crystals, our DFT code's and VASP's mean charges of an element differed by 0.01 e in the median, and by about 0.3 e at most, in perchlorates, where our DFT code's match a calculation with all the electrons."}, "notes": ["Sites are numbered by element in the order of the structure's list, and are given only where an element's atoms differ by 0.05 e or more.", "A Bader charge is not an oxidation state: in a salt it's usually smaller, and in an alloy it also counts how the atoms share the space.", "Our own script averages the atoms' charges, and gives any maximum of the density on a bond between two like atoms of a non-metal or metalloid to those atoms.", "The values leave out spin–orbit coupling."], "caution": "The crystal's structure or ground state is in some doubt; see the notes after the results.", "values": {"mean_charges_e": {"Al": 2.45, "I": 0.23, "Cl": -0.78}, "charges_of_unlike_sites_e": {"I1": 0.29, "I2": 0.19, "Cl1": -0.83, "Cl2": -0.64, "Cl3": -0.83}, "mean_basin_volumes_Å3": {"Al": 4.5, "I": 42.5, "Cl": 34.2}}, "structure": {"cell": {"a": 8.654, "b": 8.245, "c": 7.84}, "sites": [["Al", "2a", 0, 0.0932, 0], ["I", "2a", 0, 0.4869, 0.5569], ["I", "4b", 0.2449, 0.3047, 0.446], ["Cl", "2a", 0, 0.9753, 0.2377], ["Cl", "2a", 0, 0.8879, 0.8072], ["Cl", "4b", 0.2026, 0.2279, 0.9462]], "relaxed_in": "r²SCAN+rVV10", "starting_structure": "a calculated one from the Alexandria database"}, "ground_state": {"method": "r²SCAN+rVV10", "program": "our DFT code", "energy_above_hull_meV_per_atom": 59, "magnetic_order": "none"}, "notes_on_the_results": {"notes": ["The basins leave out 4% of the cell, where the density is under 0.001 electrons per bohr³.", "The remaining notes are on the crystal's structure and ground state.", "The crystal's relaxation moved far from the starting structure.", "In our tests on crystals of molecules, so narrow a gap in r²SCAN+rVV10 was typically 25 to 40% narrower than HSE06's, which may itself be too narrow."]}, "run_times": {"this_property": ["Our DFT code, r²SCAN+rVV10 single point with Bader charges (16 atoms, 96 k-points): 29 s on 16 vCPUs (Intel Xeon)."]}}